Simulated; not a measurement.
{"formula": "Li2Pd3B", "space_group": "P4_332", "property": "sound speeds, the Debye temperature, and rough estimates of the thermal conductivity", "method": {"name": "Christoffel's equation for sound, starting from the crystal as relaxed in vdW-DF2", "program": "VASP 6.6.1", "run_in": "vdW-DF2", "by_quantity": ["Debye temperature, longitudinal speed of sound, transverse speed of sound: vdW-DF2, from the elastic constants"], "in_general": "The elastic constants, from strained cells in the ground state's own method, give the speeds and the Debye temperature. Cahill's model gives the conductivity of a glass, and Slack's formula a rough one for the crystal, with no scattering calculated and the anharmonicity guessed from Poisson's ratio. In our test on 51 measured crystals, with r²SCAN's elastic constants, Slack's was typically off by a factor of 2.6, either way. The ground state's own program gives the stresses. Our own scripts fit the elastic constants to them, and apply the published formulas."}, "caution": "Some of these results are doubtful; see the notes after them.", "values": {"longitudinal_sound_speed_of_a_polycrystal_in_km/s": 4.26, "shear_sound_speed_of_a_polycrystal_in_km/s": 1.68, "Debye_mean_of_the_sound_speeds_in_km/s": 1.84, "highest_sound_speed_in_any_direction_in_km/s": 4.63, "lowest_sound_speed_in_any_direction_in_km/s": 1.03, "acoustic_impedance_of_a_polycrystal_in_MRayl": 28.5, "Debye_temperature_from_the_elastic_constants_in_K": 226, "least_lattice_thermal_conductivity_at_300_K_by_Cahill's_model_in_W/(m_K)": 0.67, "lattice_thermal_conductivity_at_300_K_by_Slack's_formula_in_W/(m_K)": null}, "structure": {"cell": {"a": 6.989}, "sites": [["Li", "8c", 0.448, 0.448, 0.448], ["Pd", "12d", 0.125, 0.6924, 0.5576], ["B", "4a", 0.125, 0.125, 0.125]], "relaxed_in": "vdW-DF2", "starting_structure": "a measured one from the Crystallography Open Database"}, "notes_on_the_results": {"notes": ["Sound, from the elastic constants by VASP's vdW-DF2: in a polycrystal 4.26 km/s lengthwise and 1.68 in shear, from a bulk modulus of 96.3 GPa, a shear modulus of 18.8 GPa and a density of 6.69 g/cm³. Its acoustic impedance is 28.5 MRayl.", "The three waves' speeds in km/s are 3.98, 2.29 and 2.29 along a. Over all directions they range from 1.03 to 4.63.", "Debye temperature: 226 K, from a mean speed of 1.84 km/s, which is over the single crystal's directions and weights the slowest waves most.", "Cahill's model gives 0.67 W/(m K) at 300 K for the conductivity that its lattice would have as a glass, which is roughly the least that it could have.", "In vdW-DF2 it is a metal, whose electrons carry and scatter heat, so Slack's estimate is left out.", "A strain moves atoms by up to 0.09 Å, so a constant may depend on the strain's size."]}, "run_times": {"this_calculation": ["The learned potential PET-OMat, finite-difference Hessian to precondition DFT's relaxation, 3 runs (24 atoms): 10 to 11 s each on 4 vCPUs (AMD EPYC), summing to 32 s.", "VASP, vdW-DF2 relaxation in a fixed cell for the elastic constants, 3 runs (24 atoms, 9×9×9 k-mesh): from 5.8 min (2 steps) to 2.9 h (18 steps) on 32 vCPUs, summing to 4.2 h.", "VASP, vdW-DF2 single point for the elastic constants (24 atoms, 9×9×9 k-mesh): 3.3 min on 32 vCPUs (Intel Xeon).", "Together these used 136 vCPU-hours."]}}